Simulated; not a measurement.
{"material": "amorphous Al₇₅Sc₂₅ oxide", "nominal_atomic_percent": {"Al": 30.0, "O": 60.0, "Sc": 10.0}, "how_its_cells_were_made": "The learned potential PET-MAD-S 1.6 cooled 6 melts of about 100 atoms (starting temperature 3200 to 3600 K) at 71 to 79 K/ps, with its pressure corrected to DFT's, to 45% of their starting temperature, and then to 300 K in a few ps. VASP, in r²SCAN+rVV10 without spin, then relaxed each glass's atoms and volume at 0 K. Springs kept the hot anions from pairing. So fast a quench leaves more disorder than a real glass has, and the composition may really crystallise or unmix.", "cell": "Number 4 of 6. One cell's values scatter about the glass's.", "atoms_in_the_cell": {"Al": 30, "O": 60, "Sc": 10}, "structure": {"method": "A learned potential's quench, last relaxed in r²SCAN+rVV10 by our DFT code.", "cubic_cell_side_angstrom": 10.27, "positions_angstrom": {"Al": [[9.7, 4.34, 4.6], [4.69, 1.67, 2.17], [0.71, 7.58, 2.45], [10.11, 3.26, 7.58], [6.94, 7.86, 2.09], [9.05, 9.91, 1.2], [7.13, 8.03, 7.04], [5.66, 3.21, 8.23], [3.01, 2.44, 7.29], [5.76, 1.28, 5.22], [0.62, 8.83, 4.93], [0.49, 1.18, 9.2], [6.46, 0.02, 9.12], [4.5, 8.81, 0.96], [8.23, 9.94, 4.14], [5.01, 5.57, 0.36], [5.75, 8.55, 4.74], [0.79, 1.66, 4.84], [5.33, 5.8, 3.49], [3.2, 0.12, 5.96], [3.25, 10.07, 9.05], [7.3, 4.42, 5.74], [9.6, 4.94, 1.4], [8.51, 6.82, 4.24], [2.09, 5.24, 6.46], [9.35, 7.23, 0.04], [2.88, 7.15, 4.08], [4.45, 3.67, 5.06], [0.97, 8.67, 7.64], [7.64, 5.16, 8.87]], "O": [[5.16, 2.3, 3.84], [0.4, 6.48, 1.0], [0.08, 7.61, 8.92], [7.64, 8.26, 5.32], [0.38, 9.05, 1.4], [9.88, 0.02, 5.1], [0.06, 7.82, 6.32], [2.85, 8.26, 0.92], [3.75, 4.76, 3.81], [4.32, 6.56, 9.25], [3.54, 0.69, 7.6], [1.4, 2.65, 8.33], [7.03, 6.59, 3.31], [8.44, 5.71, 0.19], [9.93, 2.29, 6.12], [3.21, 3.96, 6.32], [8.54, 3.41, 1.55], [6.96, 4.15, 7.4], [9.69, 8.03, 3.7], [4.75, 10.08, 5.15], [6.41, 1.74, 8.83], [7.8, 6.77, 8.04], [8.56, 5.68, 5.61], [1.92, 5.91, 8.06], [2.14, 0.76, 10.04], [8.75, 0.57, 2.7], [1.98, 9.21, 6.1], [3.94, 3.1, 8.71], [0.78, 3.77, 1.12], [8.09, 3.45, 4.48], [5.84, 4.83, 4.92], [4.61, 7.42, 3.84], [2.84, 6.63, 5.75], [3.17, 5.09, 0.66], [7.39, 0.74, 5.32], [6.22, 2.13, 1.45], [5.63, 4.92, 1.97], [9.31, 4.58, 8.39], [5.57, 7.44, 1.12], [3.27, 2.59, 1.7], [7.62, 0.11, 0.15], [1.78, 6.23, 3.09], [1.89, 8.6, 3.61], [4.21, 10.25, 1.97], [5.44, 7.86, 6.49], [7.34, 9.59, 7.79], [9.16, 2.0, 8.54], [2.56, 8.52, 8.51], [0.65, 3.27, 3.86], [2.4, 1.65, 5.63], [9.92, 1.14, 0.5], [5.19, 2.51, 6.36], [4.88, 9.64, 9.65], [8.34, 8.21, 1.11], [9.43, 5.44, 3.18], [0.47, 4.7, 6.15], [1.22, 0.98, 3.19], [6.13, 4.49, 9.62], [0.22, 10.2, 8.0], [6.71, 9.2, 3.27]], "Sc": [[10.1, 2.15, 2.24], [7.81, 2.09, 0.04], [2.28, 4.34, 2.57], [9.79, 6.24, 7.37], [6.89, 3.5, 2.71], [3.82, 7.21, 7.51], [2.21, 6.75, 9.95], [2.06, 10.09, 1.83], [8.84, 0.69, 6.91], [2.59, 3.22, 10.19]]}}, "density": {"method": "The volume that VASP's r²SCAN+rVV10 gave after the learned potential's quench.", "known_error": "It was 4% from the measured density (root mean square) in 45 oxide glasses and dense films.", "g_per_cm3": 3.4}, "thermal_conductivity": {"method": "Calculated by the harmonic theory of Allen and Feldman, in r²SCAN+rVV10 without spin, by our plane-wave PAW DFT code. That relaxed the cell's atoms again at its volume, to 0.003 eV/Å, and found its force constants by perturbation theory, at 500 eV and Γ. They were interpolated to 4×4×4 wavevectors, with the long-ranged forces of the Born charges. A mode's diffusivity sums its couplings to the others by the heat flux, and we gave that sum's delta function a Gaussian's standard deviation of 1.4 meV, which is four spacings of the lower half of the modes. The modes have Bose–Einstein statistics, and the structure is frozen at every temperature. Anharmonicity, the long free paths of sound waves, any electrons' heat and a film's interfaces are left out.", "known_error": "It usually reads low, and it failed its check on films. For about 55 bulk oxide glasses at room temperature, it gave a median 0.8 of the measured value, and 0.65 to 1.1 for eight in ten. About a quarter of those were measured as diffusivities, which we multiplied by our own heat capacities. For 19 oxide and nitride films the median was 0.8 too, but that range was 0.5 to 1.6, and it predicted the changes between one laboratory's films no better than assuming none. In–Zn and In–Ga–Zn oxides read 0.45 to 0.75, and no oxide of Hf or Zr could be checked. Other temperatures are nearly unchecked, and the cold values can be much lower still, as Si₃N₄'s was at 100 K.", "cautions": ["Some of these results are doubtful; see the notes after them."], "at_300_k_w_per_m_k": 1.48, "along_x_y_and_z_at_300_k_w_per_m_k": [1.53, 1.48, 1.43], "by_temperature_w_per_m_k": {"100 K": 0.57, "150 K": 0.9, "200 K": 1.15, "250 K": 1.34, "300 K": 1.48, "400 K": 1.65, "500 K": 1.75, "600 K": 1.81}, "notes_on_the_results": {"cautions": ["In this cell, halving or doubling the Gaussian changes the value at 100 K by 12%."]}}, "dielectric_response": {"method": "Perturbation theory in r²SCAN+rVV10 by our DFT code, on a shifted 2×2×2 mesh, with the ions' part from the harmonic modes at Γ. One soft mode can dominate that part in a cell.", "known_error": "These weren't themselves checked against measurements. In 356 oxide cells both constants were a median 2% above those of a method in VASP, whose static constant erred by about 25% against measured oxides. That one was 1.6 to 1.8 times too high for five of nine films with much La or Zr, and only 0.4 to 0.6 of the four highest measured constants, those of Nb₂O₅, SrTa₂O₆, LaLuO₃ and a bismuth borate.", "electronic_dielectric_constant": 3.23, "static_dielectric_constant": 11.2, "mean_born_charges_e": {"Al": 2.83, "O": -2.0, "Sc": 3.52}}, "run_times": ["r²SCAN+rVV10 relaxation, perturbation theory with a field and Allen–Feldman sums in our DFT code (100 atoms): 365 s on 16 vCPUs (AMD EPYC)."]}